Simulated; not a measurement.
{"formula": "Na2Ag3Cd", "space_group": "R-3m", "property": "plasma frequency and Fermi velocity", "method": {"name": "r²SCAN", "program": "The DFT code and BoltzTraP2 26.3.1", "known_error": "In our tests on 28 metals, its plasma frequencies missed the measured ones by 13% in the median and were mostly too high, most of all in the magnets Fe and FeSn, at 1.7 and 2.6 times the measured."}, "notes": ["BoltzTraP2 interpolated the bands from 418 irreducible k-points. The sums over the Fermi surface are at 300 K, without spin–orbit coupling. The plasma frequency is Drude's, unscreened. All electrons are taken to have one mean free path λ, which isn't calculated. Correlations that make electrons heavier are left out."], "structure": {"cell": {"a": 5.681, "c": 13.826}, "sites": [["Na", "6c", 0, 0, 0.3772], ["Ag", "9d", 0.5, 0, 0.5], ["Cd", "3a", 0, 0, 0]], "relaxed_in": "r²SCAN", "starting_structure": "a calculated one from the Alexandria database"}, "values": {"plasma_frequency_eV": 4.51, "rms_fermi_velocity_1e5_m_per_s": 7.87, "resistivity_times_mean_free_path_1e-16_ohm_m2": 20.3, "lowest_plasma_frequency_eV": 4.43, "highest_plasma_frequency_eV": 4.55, "resistivity_times_mean_free_path_along_best_axis_1e-16_ohm_m2": 19.9, "resistivity_times_mean_free_path_along_worst_axis_1e-16_ohm_m2": 21.1}, "ground_state": {"method": "r²SCAN", "program": "dft", "energy_above_hull_meV_per_atom": 0, "magnetic_order": "none"}, "notes_on_the_results": {"notes": ["The plasma frequency is 4.55 eV in the ab plane and 4.43 along c, with a root mean square of 4.51. On their own k-mesh, these sums have 0.27 states per eV and atom at the Fermi level.", "The resistivity times λ is 19.9 × 10⁻¹⁶ Ω m² in the ab plane and 21.1 along c, with a harmonic mean of 20.3.", "The remaining notes are on the crystal's structure and ground state.", "The crystal's relaxation began in space group C2/m with 6 atoms in the primitive cell, and ended within 0.03 Å of the higher symmetry of space group R-3m."]}, "run_times": {"this_property": ["r²SCAN single point with band energies (6 atoms, 7×7×7 k-mesh, bands at 150 k-points): 25 s on 4 vCPUs (Intel Xeon).", "r²SCAN single point with band energies, 2 runs (6 atoms, 7×7×7 k-mesh): 5 s (bands at 418 k-points) and 26 s (bands at 320 k-points) on 16 vCPUs.", "BoltzTraP2, band interpolation and Boltzmann transport, 2 runs (6 atoms, 5 bands): 10 s (418 irreducible k-points) and 11 s (150 irreducible k-points) on 4 vCPUs (AMD EPYC).", "Together these used 11 vCPU-minutes."]}}